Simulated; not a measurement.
{"formula": "LaAuOS", "space_group": "P2_1", "property": "electric field gradients and quadrupole couplings", "method": {"name": "r²SCAN", "program": "dft", "known_error": "These runs use's own PAW data, which differ from the ground state's."}, "notes": ["The gradients are for atoms at rest. Vzz is the tensor's principal value of largest size. A coupling is the size of eQVzz/h, for the isotope's tabulated quadrupole moment Q (Stone, IAEA, INDC(NDS)-0833, 2021). A site's number counts its element's sites in the structure's order.", "Spin–orbit coupling is left out, which can move the gradients at and beside Au. In our tests it moved some heavy elements' by next to nothing, and Bi's in Bi₂Se₃ by over half.", "The remaining notes are on the crystal's structure and ground state.", "In our tests on compounds of Rh, Ir, Pd, Pt or Au with oxygen or a halogen, the gap in r²SCAN was typically 30 to 50% narrower than HSE06's, which may itself be too wide."], "caution": "Some of these results are doubtful; see the notes after them.", "structure": {"cell": {"a": 5.921, "b": 5.921, "c": 11.137, "beta": 96.64}, "sites": [["La", "2a", 0.0203, -0.0028, 0.1068], ["La", "2a", 0.4769, 0, 0.8933], ["Au", "2a", 0.1994, 0.3157, 0.4915], ["Au", "2a", 0.5, 0.0612, 0.2907], ["O", "2a", 0.2496, 0.7458, 0.0003], ["O", "2a", 0.2498, 0.2458, 0.997], ["S", "2a", 0.2159, 0.3399, 0.2877], ["S", "2a", 0.2206, 0.2874, 0.6978]], "relaxed_in": "r²SCAN", "starting_structure": "a calculated one from the Open Quantum Materials Database"}, "values": {"sites": {"La1": {"Vzz_1e21_V_per_m2": -11.0, "asymmetry": 0.81, "isotope": "139La", "quadrupole_coupling_size_MHz": 55.0, "highest_NQR_line_MHz": 10.9}, "La2": {"Vzz_1e21_V_per_m2": -10.6, "asymmetry": 0.68, "isotope": "139La", "quadrupole_coupling_size_MHz": 52.8, "highest_NQR_line_MHz": 10.8}, "Au1": {"Vzz_1e21_V_per_m2": -49.1, "asymmetry": 0.01, "Vzz_axis": "towards a neighbouring S", "isotope": "197Au", "quadrupole_coupling_size_MHz": 650, "highest_NQR_line_MHz": 325}, "Au2": {"Vzz_1e21_V_per_m2": -55.5, "asymmetry": 0.08, "Vzz_axis": "towards a neighbouring S", "isotope": "197Au", "quadrupole_coupling_size_MHz": 734, "highest_NQR_line_MHz": 367}, "O1": {"Vzz_1e21_V_per_m2": 0.73, "asymmetry": 0.11, "isotope": "17O", "quadrupole_coupling_size_MHz": 0.453, "highest_NQR_line_MHz": 0.135}, "O2": {"Vzz_1e21_V_per_m2": -0.55, "asymmetry": 0.62, "isotope": "17O", "quadrupole_coupling_size_MHz": 0.34, "highest_NQR_line_MHz": 0.096}, "S1": {"Vzz_1e21_V_per_m2": -11.1, "asymmetry": 0.61, "isotope": "33S", "quadrupole_coupling_size_MHz": 18.6, "highest_NQR_line_MHz": 9.89}, "S2": {"Vzz_1e21_V_per_m2": -10.7, "asymmetry": 0.54, "isotope": "33S", "quadrupole_coupling_size_MHz": 18.0, "highest_NQR_line_MHz": 9.42}}}, "ground_state": {"method": "r²SCAN", "program": "dft", "energy_above_hull_meV_per_atom": 87, "magnetic_order": "none"}, "notes_on_the_results": {"notes": ["By Löwdin's projections in the DFT code, Au1's d orbitals hold 9.69 electrons, and dxy + dx²−y² − (dxz + dyz)/2 − dz² is +0.26, with z along the axis of Vzz; Au2's d orbitals hold 9.62 electrons, and dxy + dx²−y² − (dxz + dyz)/2 − dz² is +0.24, with z along the axis of Vzz. These counts move charge from anions to cations, so they compare only between sites with like neighbours, and to about 0.03 electron. A positive imbalance makes Vzz more positive, but uneven p orbitals, which aren't counted, often outweigh it.", "The gradient at Au1 and Au2 is less sure than the known error says. Those of linear gold(I) were 11 to 38% too small, and those of square-planar gold(III) up to 1.9 mm/s off, most of all where the measured one is near zero.", "Where the asymmetry is near 1, Vzz's sign and axis say little.", "The remaining notes are on the crystal's structure and ground state.", "The crystal lies 87 meV per atom above another structure of this formula, one from OQMD in space group Cmme."]}, "run_times": {"this_property": ["r²SCAN single point with electric field gradients (16 atoms, 120 k-points): 71 s on 4 vCPUs (Intel Xeon).", "r²SCAN single point (16 atoms, 120 k-points): 28 s on 16 vCPUs (AMD EPYC).", "Together these used 12 vCPU-minutes."]}}